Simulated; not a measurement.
{"formula": "PtRhSe4", "space_group": "P2/m", "property": "orbital make-up of the electronic states", "method": {"name": "r²SCAN+rVV10, with Löwdin's projections of the states", "program": "our DFT code", "known_error": "In our tests on 61 crystals, our DFT code and VASP agreed within 0.05 eV on a centre and 1 point on a share nine times in ten, but another choice of orbitals often changes a share by 10 to 60% of itself, and typically moves a centre by 0.1 eV, or by 0.3 for an early metal's d and 0.7 for a metal's p."}, "notes": ["Our DFT code projects the states on free atoms' orbitals, made orthogonal by Löwdin's method, and our own script averages over energy, so counts and shares are approximate.", "A shell's centre is the mean energy of the middle 80% of its filled states, over all its element's atoms, and its marks are the means around their 10% and 90% points. Its count includes its share of the bonds, so a formally empty shell has one too.", "Energies are from the Fermi level, and states are counted down to −12 eV, or −17 for Se 4p. A shell may have gaps between its marks, so its centre is a mean and needn't be a level. Weight in a distant band can pull a mark far out, and the centre too.", "Densities of states are of both spins, and are converged to about 5%, except beside narrow peaks and in dips. Those at the Fermi level are averaged over about 0.1 eV, so beside a steep edge they take in its tail.", "The rest of the states lies in shells that aren't named, such as most elements' outer s, or in no orbital, as between the atoms. Most metals' empty p shells aren't projected on, so their neighbours' counts and shares take in part of that weight.", "These states are calculated without spin–orbit coupling, which would split Pt 5d and Se 4p."], "structure": {"cell": {"a": 5.016, "b": 3.705, "c": 6.426, "beta": 90.06}, "sites": [["Pt", "1a", 0, 0, 0], ["Rh", "1f", 0, 0.5, 0.5], ["Se", "2m", 0.2554, 0, 0.663], ["Se", "2n", 0.2556, 0.5, 0.171]], "relaxed_in": "r²SCAN+rVV10", "starting_structure": "a calculated one from the Alexandria database"}, "values": {"filled_shells": {"Pt 5d": {"electrons_per_atom": 8.4, "centre_eV": -3.94, "lower_mark_eV": -5.8, "upper_mark_eV": -1.8}, "Rh 4d": {"electrons_per_atom": 7.9, "centre_eV": -2.56, "lower_mark_eV": -5.0, "upper_mark_eV": -0.8}, "Se 4p": {"electrons_per_atom": 4.2, "centre_eV": -3.45, "lower_mark_eV": -6.1, "upper_mark_eV": -0.7}}, "states_at_the_fermi_level_per_eV_per_atom": 0.25, "mean_states_per_eV_per_atom_in_ranges_from_the_fermi_level": {"−1.5 to 0 eV": 0.76, "−0.3 to 0 eV": 0.31, "0 to 0.3 eV": 0.24, "0 to 1.5 eV": 0.24}, "shares_at_the_fermi_level_percent": {"Se 4p": 66, "Rh 4d": 21, "Pt 5d": 7, "the rest": 5}, "states_at_the_fermi_level_per_eV_per_atom_of_its_element": {"Pt 5d": 0.11, "Rh 4d": 0.31, "Se 4p": 0.25}}, "ground_state": {"method": "r²SCAN+rVV10", "program": "our DFT code", "energy_above_hull_meV_per_atom": 18, "magnetic_order": "none"}, "notes_on_the_results": {"notes": ["Within 1.5 eV of the Fermi level the density of states, per eV and atom and averaged over about 0.1 eV, is highest (1.13) at the lower end of that range. Within 1.5 eV of the Fermi level it is lowest (0.057) at +0.85 eV."]}, "run_times": {"this_property": ["Our DFT code, r²SCAN+rVV10 single point with density of states (6 atoms, 420 k-points, 2,340-point k-mesh for the density of states): 24 s on 16 vCPUs (AMD EPYC)."]}}